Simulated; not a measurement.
{"formula": "Zr3Ru2Au", "space_group": "P4/mmm", "property": "Mössbauer parameters", "of": {"nucleus": "99Ru"}, "method": {"name": "r²SCAN", "program": "dft", "known_error": "In our tests its isomer shifts missed 11 measured ones by 0.06 mm/s on average, of a range of 1.9."}, "notes": ["The parameters are for atoms at rest. Velocities are for the γ ray of 89.4 keV. The coupling is eQVzz, for the excited level's tabulated quadrupole moment Q of +231 mb (Stone, IAEA, INDC(NDS)-0833, 2021).", "The isomer shift is against Ru metal, from the density at the nucleus by a straight line that is fitted to the measured shifts of 11 sites. Four of those are complex ions, which we calculated in salts of our own choice. We haven't compared this nucleus's calculated couplings with measured ones.", "Spin–orbit coupling is left out, which can move the gradients at and beside Au. In our tests it moved some heavy elements' by next to nothing, and Bi's in Bi₂Se₃ by over half."], "structure": {"cell": {"a": 3.243, "c": 10.397}, "sites": [["Zr", "1a", 0, 0, 0], ["Zr", "2g", 0, 0, 0.3163], ["Ru", "2h", 0.5, 0.5, 0.1587], ["Au", "1d", 0.5, 0.5, 0.5]], "relaxed_in": "r²SCAN", "starting_structure": "a calculated one from the Alexandria database"}, "values": {"sites": {"Ru": {"isomer_shift_mm_per_s": 0.0, "quadrupole_coupling_mm_per_s": 0.0, "Vzz_1e21_V_per_m2": 0.036, "asymmetry": 0, "Vzz_axis": "along c"}}}, "ground_state": {"method": "r²SCAN", "program": "dft", "energy_above_hull_meV_per_atom": 51, "magnetic_order": "none"}, "notes_on_the_results": {"notes": ["By Löwdin's projections, Ru's d orbitals hold 7.42 electrons, and dxy + dx²−y² − (dxz + dyz)/2 − dz² is −0.05, with z along the axis of Vzz. These counts move charge from anions to cations, so they compare only between sites with like neighbours, and to about 0.03 electron. A positive imbalance makes Vzz more positive, but uneven p orbitals, which aren't counted, often outweigh it."]}, "run_times": {"this_property": ["r²SCAN single point with electric field gradients (6 atoms, 3,610 k-points): 11 s on 16 vCPUs (AMD EPYC).", "r²SCAN single point with electric field gradients (6 atoms, 1,734 k-points): 17 s on 4 vCPUs (AMD EPYC).", "r²SCAN single point (6 atoms, 768 k-points): 13 s on 4 vCPUs (AMD EPYC).", "Together these used 4.9 vCPU-minutes."]}}